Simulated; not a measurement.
{"formula": "TlSmGeBr6", "space_group": "P312", "property": "effective masses", "method": {"name": "r²SCAN+rVV10 without spin–orbit coupling or phonons, as the bare bands' conductivity masses, averaged over each edge's carriers at 300 K", "program": "Our DFT code and BoltzTraP2 26.3.1", "known_error": "Without spin–orbit coupling, masses in compounds of Tl, Pb, Bi, Po or At can be far off, and in our tests on two lead chalcogenides were about four times the measured ones or more."}, "notes": ["A carrier's mass is the harmonic mean over directions.", "The distance to the next band is the least at one k-point, among the states within 0.1 eV of the edge.", "Spin–orbit coupling on its heavy atoms can change the masses markedly.", "Real 4f levels, which are left out, can lie within the gap, and then take the place of a band edge.", "Coordinates of k are in the reciprocal axes of the conventional cell.", "The remaining notes are on the crystal's structure and ground state.", "Sm is calculated as trivalent, with its 4f electrons held in the core, so their moment and levels are left out. Its PAW file is pslibrary's, regenerated with an added f projector that was set by agreement with VASP.", "Sm's empty 4f level may really lie below the conduction band, and narrow the gap.", "The gap in r²SCAN+rVV10 is usually too narrow, unless a real 4f level lies inside it.", "With spin–orbit coupling a gap in r²SCAN+rVV10 is usually too narrow, so it needn't be nearer the real one than the gap without.", "The ground state's values with spin–orbit coupling are our DFT code's without it, plus the changes that VASP finds in r²SCAN, since our DFT code can't add it with our PAW files that hold 4f electrons in the core."], "caution": "The crystal's structure or ground state is in some doubt; see the notes after the results.", "structure": {"cell": {"a": 7.3, "c": 6.868}, "sites": [["Tl", "1a", 0, 0, 0], ["Sm", "1d", "1/3", "2/3", 0.5], ["Ge", "1f", "2/3", "1/3", 0.5], ["Br", "6l", 0.3745, 0.006, 0.2626]], "relaxed_in": "r²SCAN+rVV10", "starting_structure": "a calculated one from the Alexandria database"}, "values": {"electron_mass_mₑ": 1.3, "electron_masses_by_direction_mₑ": {"in the ab plane": 1.5, "along c": 0.94}, "electron_density_of_states_mass_mₑ": 4.3, "effective_density_of_conduction_states_at_300_K_per_cm3": 2.2e+20, "conduction_bottom_at": "near k = (0.44, −0.22, 0.28)", "distance_to_the_next_conduction_band_eV": 0.07, "hole_mass_mₑ": 1.5, "hole_masses_by_direction_mₑ": {"in the ab plane": 1.3, "along c": 2.1}, "hole_density_of_states_mass_mₑ": 1.5, "effective_density_of_valence_states_at_300_K_per_cm3": 4.8e+19, "valence_top_at": "Γ", "distance_to_the_next_valence_band_eV": 1.03}, "ground_state": {"method": "r²SCAN+rVV10", "program": "our DFT code", "energy_above_hull_meV_per_atom": 50, "magnetic_order_without_4f_moments": "none"}, "notes_on_the_results": {"notes": ["The remaining notes are on the crystal's structure and ground state.", "The ground state's band edges weren't searched for again with spin–orbit coupling, so its gap with that may be too wide."]}, "run_times": {"this_property": ["Our DFT code, r²SCAN+rVV10 single point with band energies, 3 runs (9 atoms, 4×4×4 k-mesh): from 9 s (bands at 1 k-point) to 19 s (bands at 33 k-points) on 4 vCPUs (Intel Xeon), summing to 42 s.", "Our DFT code, r²SCAN+rVV10 single point with band energies, 4 runs (9 atoms, 4×4×4 k-mesh): from 16 s (bands at 185 k-points) to 46 s (bands at 320 k-points) on 16 vCPUs (Intel Xeon), summing to 2.2 min.", "BoltzTraP2, band interpolation and Boltzmann transport (9 atoms, 5 bands, 459 irreducible k-points): 16 s on 4 vCPUs (AMD EPYC).", "Together these used 39 vCPU-minutes."]}}